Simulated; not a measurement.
{"material": "amorphous SiO₂/largely crystalline HfO₂ with an oxide layer of 75% Pb and 25% Th", "family": "dipole layers between amorphous silica and largely crystalline hafnia", "design": {"dopant": "Pb", "codopant": "Th", "share": 25}, "added_cations_1e14_per_cm2": {"Pb": 5.44, "Th": 1.81}, "method": "Learned potentials made this structure. NEP89 quenched the two films, and PET-MAD relaxed them, and then, with every mass set to 25 u, melted the middle of the stack at 5000 K, held it at 3200 K for 4.5 ps, cooled it to 1400 K in 9 ps and then to 100 K, and relaxed it. r²SCAN at 500 eV (PAW, Γ point, dipole correction) then relaxed it for up to 12 steps, towards 0.12 eV/Å. Atoms tagged 0 stayed where the potentials put them, and those tagged 2 moved as one body. The undoped stacks' and crystalline oxides' values were calculated beforehand in the DFT code, with the same PAW files. A threshold shift is the vacuum step of a blank, which is the same stack with a layer of HfO₂, less this stack's.", "check_against_measurements": "This method missed its check: for six elements, differences between mean shifts were 0.32 V off, where 0.25 was allowed and predicting no change gives 0.44. That supports a large change's direction, and not its size. The other quantities are unchecked. No measured shift was compared for Pb. No measured shift was compared for Th.", "limits": "There is no silicon channel, gate metal or fixed charge, and the layer was put at the interface by hand. The potentials have no explicit long-range electrostatics. PET-MAD's energies favour large dipoles more than r²SCAN's do, so it probably exaggerates differences between layers. The slab's free faces can set its gap. The melt's height is fixed by an assumed volume for each oxide, which the added thickness mostly repeats.", "note": "This is one small glass. Its step scatters from glass to glass by 0.6 to 1.2 V, depending on the layer, so only the mean of many is a prediction. A state's shares are as the DFT code divides it among the atoms, and another division would give other shares.", "zero_of_the_shifts": "The blank only adds HfO₂ to HfO₂, which should shift nothing, yet its vacuum step lies 0.26 ± 0.05 V from that of the stack with no layer, for an unknown cause. So the zero of these shifts is unsure by about that much, and those from the blank were mostly more negative than the measured ones.", "threshold_shift_of_all_cells_V": {"mean": -0.705, "standard_error": 0.078, "cells": 128, "mean_from_the_stack_with_no_layer": -0.44}, "r2SCAN": {"vacuum_step_hafnia_less_silica_eV": -1.73, "slab_gap_eV": 3.452, "highest_filled_state_shares": {"O": 0.76, "Si": 0.02, "Hf": 0.01, "Pb": 0.19, "Th": 0.02}, "lowest_empty_state_shares": {"O": 0.31, "Si": 0.02, "Hf": 0.0, "Pb": 0.66, "Th": 0.0}, "threshold_shift_V": -0.094, "largest_force_left_eV_per_angstrom": 0.133, "dopants": {"Pb": {"effective_coordination_number": 3.26, "oxygen_bond_angstrom": 2.304, "share_of_its_oxygens_on_Si": 0.61, "share_of_its_oxygens_on_Hf": 0.39}, "Th": {"effective_coordination_number": 5.88, "oxygen_bond_angstrom": 2.32, "share_of_its_oxygens_on_Si": 0.08, "share_of_its_oxygens_on_Hf": 0.92}}, "Si_O_Si_bridges": 43, "oxygens_on_one_Si": 10, "O_O_bonds": 0}, "structure_from_the_learned_potentials": {"cell_angstrom": [10.5, 10.5, 30.0], "elements": "O Si O O O O O O Si Si O O O Si O O O Si O O Si O O O Si Si O Si Si Si Si O O O O O O Si Si O Si O Si O O O O O Si Si O O O Si O O O Si O O Si O Si O O Si Si O O O O O Hf O O O Hf O O O O O O O O O Hf O Hf O O O O O O O Hf O O O O O Hf O Hf O O O Hf O Hf Hf Hf O O O Hf O Hf Hf O O O Hf Hf O Hf O Hf O O Hf O O O Hf O Hf Hf Hf O Hf O O O Pb O Pb Th Pb O Pb O O O O Pb O Th O O Pb", "tags": "110000110001111101010001101100011000100010010101110001001001010101101000212111222211222212122122111221111212222212121111211221222122111112122111111111111111111111", "positions_angstrom": [[10.11, 4.021, 12.289], [0.705, 1.214, 9.431], [7.84, 9.416, 5.843], [8.157, 5.403, 7.633], [1.144, 0.239, 6.09], [3.814, 4.537, 5.831], [6.554, 8.923, 10.725], [7.08, 0.858, 9.678], [5.002, 1.686, 6.366], [2.759, 5.348, 6.793], [5.724, 2.92, 5.62], [9.031, 1.52, 12.46], [4.726, 0.165, 10.324], [4.74, 1.566, 11.221], [9.778, 6.525, 12.008], [6.1, 7.216, 12.82], [7.448, 3.324, 9.141], [9.124, 5.11, 11.564], [1.737, 1.59, 8.212], [3.254, 2.07, 11.541], [8.158, 5.497, 6.005], [0.932, 2.723, 5.892], [3.029, 6.828, 6.212], [9.28, 5.03, 9.956], [9.744, 8.136, 11.906], [9.995, 9.21, 8.896], [9.837, 8.542, 10.33], [10.193, 2.444, 11.922], [6.322, 9.556, 6.409], [4.019, 7.942, 6.828], [8.679, 4.283, 8.683], [5.292, 5.759, 10.149], [7.661, 4.872, 12.121], [1.177, 5.092, 6.692], [6.14, 9.698, 8.027], [0.122, 8.522, 5.847], [2.819, 10.306, 12.831], [4.744, 5.787, 8.69], [5.435, 4.437, 6.074], [9.903, 0.354, 8.945], [6.748, 8.58, 12.341], [5.652, 0.36, 5.749], [0.051, 3.935, 6.47], [7.271, 1.204, 14.69], [9.838, 3.474, 7.865], [5.339, 2.756, 10.325], [8.956, 8.503, 7.883], [1.556, 0.314, 10.566], [2.152, 0.985, 11.985], [6.347, 2.224, 9.182], [4.578, 7.365, 8.264], [5.369, 8.294, 5.996], [9.338, 4.465, 5.516], [5.92, 0.718, 13.91], [8.583, 6.984, 5.605], [2.973, 9.179, 6.737], [0.116, 2.422, 10.326], [1.333, 9.26, 6.694], [5.412, 1.902, 7.911], [6.169, 9.7, 13.402], [9.041, 8.372, 6.261], [6.965, 3.796, 15.221], [1.845, 1.586, 6.592], [8.372, 8.662, 12.582], [5.596, 4.886, 7.636], [7.711, 2.429, 15.703], [6.126, 10.042, 9.638], [3.397, 1.702, 6.183], [2.1, 5.514, 17.242], [3.217, 5.222, 8.376], [0.969, 8.95, 8.251], [6.674, 5.241, 5.376], [6.482, 7.715, 24.198], [4.706, 0.893, 14.958], [10.439, 5.977, 24.571], [0.894, 3.284, 18.641], [2.993, 0.997, 15.971], [6.569, 4.415, 18.435], [2.38, 9.473, 24.619], [5.185, 9.464, 24.568], [2.699, 4.217, 22.795], [10.48, 4.228, 22.608], [4.108, 9.542, 20.878], [6.504, 2.46, 20.294], [2.381, 5.967, 24.612], [7.955, 0.718, 22.807], [6.481, 0.716, 24.195], [7.627, 9.469, 24.624], [0.035, 4.142, 20.476], [10.486, 0.72, 22.611], [1.293, 5.707, 20.224], [10.431, 2.48, 24.562], [2.705, 0.718, 22.803], [2.765, 9.823, 16.952], [5.236, 7.71, 22.61], [7.958, 7.722, 22.814], [8.395, 9.361, 18.732], [3.793, 4.253, 19.088], [7.242, 2.075, 17.213], [5.228, 4.214, 22.602], [2.375, 2.472, 24.613], [8.097, 9.513, 16.85], [5.341, 0.752, 20.511], [1.628, 0.455, 19.381], [2.722, 2.389, 19.307], [10.488, 7.734, 22.619], [1.317, 2.522, 20.884], [7.952, 4.224, 22.802], [3.819, 5.967, 23.085], [7.622, 2.469, 24.613], [9.07, 5.972, 23.098], [1.231, 4.221, 24.191], [2.806, 6.129, 18.974], [5.234, 0.711, 22.607], [9.219, 2.476, 20.932], [5.184, 5.96, 24.563], [3.001, 9.504, 18.876], [1.732, 8.054, 19.466], [0.076, 7.48, 20.481], [8.126, 5.931, 18.106], [5.18, 2.468, 24.56], [9.701, 9.43, 20.782], [9.457, 5.342, 16.691], [1.237, 7.722, 24.201], [1.232, 0.721, 24.196], [4.077, 5.994, 20.892], [3.821, 9.468, 23.09], [7.627, 5.966, 24.622], [9.065, 2.473, 23.088], [9.426, 5.925, 21.059], [10.437, 9.48, 24.582], [3.816, 2.468, 23.084], [4.055, 2.444, 20.96], [9.15, 0.849, 18.948], [2.981, 2.508, 17.217], [7.973, 2.598, 18.985], [6.788, 9.967, 19.915], [6.477, 4.217, 24.19], [0.021, 0.887, 20.498], [9.074, 9.473, 23.102], [2.706, 7.72, 22.806], [5.38, 4.311, 20.402], [4.176, 0.805, 18.906], [9.051, 4.275, 19.033], [1.346, 1.79, 15.344], [5.292, 4.541, 16.598], [6.916, 6.311, 16.389], [2.434, 8.541, 11.602], [5.714, 7.705, 20.36], [6.191, 8.496, 16.391], [4.138, 7.697, 18.616], [5.477, 5.135, 12.181], [7.012, 7.735, 18.516], [9.32, 2.586, 15.62], [1.01, 1.837, 12.721], [5.62, 1.557, 12.565], [9.854, 0.523, 14.328], [0.523, 8.727, 12.66], [0.805, 3.792, 16.536], [6.702, 5.782, 20.541], [9.442, 7.531, 18.827], [8.289, 5.635, 14.663]]}, "structure_after_r2SCAN": {"cell_angstrom": [10.5, 10.5, 30.0], "elements": "O Si O O O O O O Si Si O O O Si O O O Si O O Si O O O Si Si O Si Si Si Si O O O O O O Si Si O Si O Si O O O O O Si Si O O O Si O O O Si O O Si O Si O O Si Si O O O O O Hf O O O Hf O O O O O O O O O Hf O Hf O O O O O O O Hf O O O O O Hf O Hf O O O Hf O Hf Hf Hf O O O Hf O Hf Hf O O O Hf Hf O Hf O Hf O O Hf O O O Hf O Hf Hf Hf O Hf O O O Pb O Pb Th Pb O Pb O O O O Pb O Th O O Pb", "tags": "110000110001111101010001101100011000100010010101110001001001010101101000212111222211222212122122111221111212222212121111211221222122111112122111111111111111111111", "positions_angstrom": [[9.923, 4.079, 12.295], [0.681, 1.257, 9.449], [7.84, 9.416, 5.843], [8.157, 5.403, 7.633], [1.144, 0.239, 6.09], [3.814, 4.537, 5.831], [6.468, 8.766, 10.592], [7.048, 0.821, 9.706], [5.002, 1.686, 6.366], [2.759, 5.348, 6.793], [5.724, 2.92, 5.62], [9.163, 1.436, 12.472], [4.699, 0.111, 10.31], [4.802, 1.493, 11.215], [9.291, 6.538, 12.036], [6.226, 6.986, 12.713], [7.448, 3.324, 9.141], [8.881, 5.068, 11.516], [1.737, 1.59, 8.212], [3.362, 1.986, 11.676], [8.158, 5.497, 6.005], [0.932, 2.723, 5.892], [3.029, 6.828, 6.212], [9.259, 5.061, 9.943], [9.533, 8.112, 11.883], [9.995, 9.21, 8.896], [9.84, 8.525, 10.331], [10.179, 2.521, 11.929], [6.322, 9.556, 6.409], [4.019, 7.942, 6.828], [8.679, 4.283, 8.683], [5.26, 5.755, 10.156], [7.443, 4.532, 11.874], [1.177, 5.092, 6.692], [6.14, 9.698, 8.027], [0.122, 8.522, 5.847], [2.418, 10.422, 13.119], [4.744, 5.787, 8.69], [5.435, 4.437, 6.074], [9.903, 0.354, 8.945], [6.619, 8.427, 12.208], [5.652, 0.36, 5.749], [0.051, 3.935, 6.47], [7.153, 0.554, 14.61], [9.838, 3.474, 7.865], [5.33, 2.717, 10.322], [8.956, 8.503, 7.883], [1.508, 0.42, 10.678], [2.083, 1.131, 12.096], [6.357, 2.207, 9.18], [4.578, 7.365, 8.264], [5.369, 8.294, 5.996], [9.338, 4.465, 5.516], [5.756, 0.41, 13.785], [8.583, 6.984, 5.605], [2.973, 9.179, 6.737], [0.048, 2.473, 10.307], [1.333, 9.26, 6.694], [5.412, 1.902, 7.911], [5.708, 9.426, 13.135], [9.041, 8.372, 6.261], [6.662, 3.054, 15.205], [1.845, 1.586, 6.592], [8.199, 8.823, 12.478], [5.596, 4.886, 7.636], [7.434, 1.728, 15.735], [6.094, 9.997, 9.621], [3.397, 1.702, 6.183], [1.901, 4.987, 17.045], [3.217, 5.222, 8.376], [0.969, 8.95, 8.251], [6.674, 5.241, 5.376], [6.316, 7.099, 23.973], [4.551, 0.691, 14.804], [10.273, 5.36, 24.346], [0.727, 2.751, 18.455], [2.716, 0.484, 15.584], [6.301, 3.613, 18.214], [2.214, 8.857, 24.393], [5.019, 8.848, 24.342], [2.533, 3.601, 22.569], [10.314, 3.612, 22.383], [3.915, 8.933, 20.654], [6.329, 1.848, 20.186], [2.215, 5.351, 24.387], [7.789, 0.102, 22.582], [6.315, 0.1, 23.969], [7.461, 8.853, 24.399], [-0.161, 3.54, 20.249], [10.32, 0.104, 22.386], [1.101, 5.125, 20.026], [10.265, 1.864, 24.337], [2.539, 0.102, 22.578], [2.567, 9.318, 16.611], [5.07, 7.094, 22.384], [7.792, 7.106, 22.588], [8.199, 8.754, 18.496], [3.593, 3.663, 18.853], [6.91, 1.229, 17.171], [5.062, 3.598, 22.376], [2.209, 1.856, 24.388], [7.98, 8.849, 16.602], [5.134, 0.155, 20.287], [1.428, -0.143, 19.116], [2.517, 1.78, 19.059], [10.322, 7.118, 22.393], [1.132, 1.899, 20.658], [7.786, 3.608, 22.576], [3.653, 5.351, 22.86], [7.456, 1.853, 24.388], [8.904, 5.356, 22.872], [1.065, 3.605, 23.966], [2.587, 5.573, 18.762], [5.068, 0.095, 22.381], [9.045, 1.85, 20.717], [5.018, 5.344, 24.338], [2.783, 8.938, 18.532], [1.51, 7.478, 19.187], [-0.126, 6.878, 20.249], [7.753, 5.297, 18.04], [5.014, 1.852, 24.335], [9.515, 8.819, 20.583], [9.182, 4.793, 16.598], [1.071, 7.106, 23.976], [1.066, 0.105, 23.971], [3.945, 5.397, 20.66], [3.655, 8.852, 22.865], [7.461, 5.349, 24.397], [8.899, 1.857, 22.863], [9.233, 5.31, 20.838], [10.271, 8.864, 24.357], [3.65, 1.852, 22.858], [3.859, 1.847, 20.714], [8.982, 0.216, 18.741], [2.772, 1.882, 16.967], [7.765, 1.937, 18.837], [6.587, 9.372, 19.718], [6.311, 3.601, 23.964], [-0.154, 0.264, 20.274], [8.908, 8.857, 22.877], [2.54, 7.104, 22.581], [5.193, 3.69, 20.132], [3.975, 0.181, 18.68], [8.808, 3.626, 18.851], [1.013, 1.355, 15.17], [4.89, 3.774, 16.447], [6.588, 5.614, 16.307], [2.252, 8.64, 11.739], [5.476, 7.156, 20.12], [6.064, 7.86, 16.103], [3.924, 7.143, 18.374], [5.351, 4.996, 12.121], [6.756, 7.206, 18.268], [9.023, 2.018, 15.769], [1.108, 2.248, 12.68], [5.74, 1.408, 12.515], [9.677, 0.122, 14.226], [0.325, 8.574, 12.71], [0.499, 3.3, 16.372], [6.552, 5.21, 20.051], [9.171, 6.912, 18.661], [7.984, 4.877, 14.655]]}, "run_times": ["melt and quench of 2 cells with the learned potential PET-MAD, 64 runs (162 atoms): 2,107 to 6,017 s each on 4 vCPUs (AMD EPYC, Intel Xeon).", "r²SCAN relaxation, 128 runs (162 atoms): 150 to 1,161 s each on 16 vCPUs (AMD EPYC, Intel Xeon).", "HSE06 single point, 4 runs (162 atoms): 513 to 1,019 s each on 16 vCPUs (AMD EPYC, Intel Xeon)."]}